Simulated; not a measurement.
{"formula": "Sc(OH)2Cl", "space_group": "P2_1/m", "property": "effective masses", "method": {"name": "r²SCAN+rVV10 without spin–orbit coupling or phonons, as the bare bands' conductivity masses, averaged over each edge's carriers at 300 K", "program": "The DFT code and BoltzTraP2 26.3.1", "known_error": "In our tests against HSE06 with spin–orbit coupling, r²SCAN's mean masses were 8% off for the electrons of 12 semiconductors and 13% off for the holes of nine, which were mostly too light."}, "notes": ["The layers lie in the ab plane.", "A carrier's mass is the harmonic mean over directions.", "The distance to the next band is the least at one k-point, among the states within 0.1 eV of the edge.", "The remaining notes are on the crystal's structure and ground state.", "The gap in r²SCAN+rVV10 is typically 20 to 30% too narrow, by our tests."], "structure": {"cell": {"a": 5.992, "b": 3.312, "c": 6.431, "beta": 103.22}, "sites": [["Sc", "2e", 0.2261, 0.25, 0.4034], ["O", "2e", 0.038, 0.25, 0.6566], ["O", "2e", 0.6078, 0.25, 0.4081], ["H", "2e", 0.1185, 0.25, 0.8059], ["H", "2e", 0.6307, 0.25, 0.2636], ["Cl", "2e", 0.721, 0.25, 0.9129]], "relaxed_in": "r²SCAN+rVV10", "starting_structure": "a calculated one from the Open Quantum Materials Database"}, "values": {"electron_mass_mₑ": 2.8, "electron_masses_by_direction_mₑ": {"along b": 2.0, "at 2° from the normal to the ab plane": 2.6, "at 2° from a": 5.4}, "electron_mass_within_layers_mₑ": 2.9, "electron_density_of_states_mass_mₑ": 2.7, "effective_density_of_conduction_states_at_300_K_per_cm3": 1.1e+20, "conduction_bottom_at": "Γ", "distance_to_the_next_conduction_band_eV": 0.31, "hole_mass_mₑ": 1.8, "hole_masses_by_direction_mₑ": {"at 9° from a": 0.87, "at 9° from the normal to the ab plane": 3.0, "along b": 5.8}, "hole_mass_within_layers_mₑ": 1.5, "hole_density_of_states_mass_mₑ": 2.6, "effective_density_of_valence_states_at_300_K_per_cm3": 1e+20, "valence_top_at": "Γ", "distance_to_the_next_valence_band_eV": 0.04}, "ground_state": {"method": "r²SCAN+rVV10", "program": "dft", "energy_above_hull_meV_per_atom": 3, "magnetic_order": "none"}, "run_times": {"this_property": ["r²SCAN+rVV10 single point with band energies, 5 runs (12 atoms, 72 k-points): from 4 s to 9 s (both of those: bands at 320 k-points) on 16 vCPUs, summing to 34 s.", "BoltzTraP2, band interpolation and Boltzmann transport (12 atoms, 5 bands, 633 irreducible k-points): 14 s on 4 vCPUs (Intel Xeon).", "Together these used 10 vCPU-minutes."]}}